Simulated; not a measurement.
{"molecule": "InH(OtBu)", "what": "The cross section and rate for the ionisation of (tert-butoxo)hydridoindium by electrons, with its polarisability, in the gas", "formula": "C4H10InO", "ligands": {"OtBu": "tert-butoxo"}, "about": "Each species is calculated as one molecule in vacuum, in its lowest form found. Molecules are chosen to fill series, and some have never been made.", "series": ["The ions of MH(OtBu), in the gas", "The ions of In(OtBu)X, in the gas", "The ions of InHX, in the gas"], "method": {"structure": "The lowest form found of the neutral, a doublet, from starts that the learned potential OrbMol-v2 proposed. It was relaxed in ωB97X-D3(BJ), in PySCF.", "cross_section": "The binary-encounter-Bethe (BEB) model of Kim and Rudd (Phys. Rev. A 50, 3954), a formula with no fitted constant, on the binding and kinetic energies of Hartree–Fock orbitals from PySCF 2.15.1. Those are in def2-TZVP. The level with the largest share (99%) of the orbital that ωB97X-D3(BJ)'s ion lacks is moved to ωB97M-V's vertical ionisation energy, as is any that lies above that, and the others keep Hartree–Fock's energies, which are often too deep. The rates depend strongly on those levels, so they're rougher than the peak. It's the total over all the ions that a collision gives, but leaves out excitation followed by autoionisation. Orbitals of like energies are listed together. Atoms beyond Ne have that basis uncontracted, and SBKJC core potentials, after Huo and Kim (Chem. Phys. Lett. 319, 576). Ionisation from those cores is left out.", "on_G₀W₀'s_levels": "The same sum, on ωB97X-D3(BJ)'s orbitals in that basis, with their binding energies from PySCF's G₀W₀ (density-fitted, by analytic continuation), and with no level moved. Each estimates a band of the photoelectron spectrum, without spin–orbit coupling, though beyond about 20 eV a real band often breaks up into satellites. Levels that DFT puts deeper than 40 eV only keep DFT's energies, and are marked so. A level's make-up is Löwdin's, in the free atoms' orbitals. Each spin has levels of its own, which only roughly stand for the ion's multiplets.", "dipole_and_polarisability": "ωB97M-V without its VV10 term, in PySCF, with all electrons in x2c-TZVPPall and diffuse functions. The polarisability is the electronic part alone, from the dipole in small static fields."}, "checks_against_measurements": ["On 13 measured peak cross sections of main-group molecules (etchants, CO2 and halides of Si, Ga, Ge and Sn), BEB on Hartree–Fock's levels is off by a mean of 1.54 Å² (20.6%), and it misses the limits that were set beforehand (20% in values, 50% in their differences, and 85% of those with the right sign). Its mean signed error is -9.8%, and its largest is 3.71 Å². Its differences between related molecules are 38% off, and 10 of the 11 that are clearly not zero have the right sign. On those 13, BEB on G₀W₀'s levels is off by 22.7%, and misses the limits too. On 7 more (alcohols, oxides of nitrogen and C2H2), which are too few to judge, the two are off by 12.5% and 20.6%, or 16.1% and 19.5% with a rough value for SiMe4.", "The rates, and the cross sections away from the peak, aren't checked.", "On 240 measured photoelectron bands up to 20 eV, of 50 small closed-shell molecules with no metal (matched in order), G₀W₀ is off by a mean of 0.24 eV (1.6%) and at most 1.0 eV, which passes the limit of 3% that was set beforehand. On 58 measured first bands of closed shells, many with heavy atoms, G₀W₀ is off by a mean of 0.15 eV (1.3%) and at most 0.5 eV, which passes the limit of 3% that was set beforehand. Radicals' aren't checked.", "On 16 measured polarisabilities (of hydrides, halides, three metallocenes and OsO4), ωB97M-V is off by a mean of 0.31 Å³ (3.6%), which passes the limit of 6% that was set beforehand, as do its trends. It had no case like this one, so this counts as unchecked."], "vertical_ionisation_energy_eV": {"ωB97M-V": 7.67, "PBE0-D3(BJ)": 7.58, "r²SCAN-D4": 7.58, "B2GP-PLYP-D3(BJ)": 7.57, "CCSD(T)": 7.56}, "Hartree–Fock_orbitals_[binding_eV,kinetic_eV,electrons]": [[8.2, 23.6, 1, "moved to the ionisation energy"], [10.6, 44.6, 1], [11.0, 53.0, 2], [11.5, 44.6, 1], [11.9, 31.0, 1], [13.1, 36.0, 4], [13.3, 38.6, 1], [13.8, 28.4, 2], [14.0, 34.2, 1], [14.3, 26.8, 1], [14.9, 28.5, 4], [16.5, 29.7, 4], [16.9, 33.4, 2], [20.0, 42.5, 2], [25.2, 35.0, 4], [27.4, 96.9, 2], [28.0, 121.8, 8], [28.8, 66.3, 2], [35.2, 67.0, 2], [97.4, 89.6, 6], [144.7, 59.7, 2], [305.4, 435.9, 8], [557.9, 794.5, 2]], "BEB_cross_section_Å²": {"8 eV": 0.049, "10 eV": 0.356, "12 eV": 0.789, "15 eV": 2.15, "20 eV": 5.6, "30 eV": 10.7, "50 eV": 15.2, "70 eV": 16.3, "100 eV": 16.1, "200 eV": 13.1, "500 eV": 7.92, "1000 eV": 4.87}, "its_peak": {"eV": 78, "Å²": 16.4}, "BEB_rate_coefficient_for_Maxwellian_electrons_m³_per_s": {"kT = 2 eV": {"value": 5.1e-16, "with_the_methods'_highest_and_lowest_ionisation_energies": [5.1e-16, 5.4e-16]}, "kT = 3 eV": {"value": 3.5e-15, "with_the_methods'_highest_and_lowest_ionisation_energies": [3.5e-15, 3.6e-15]}, "kT = 5 eV": {"value": 2.1e-14, "with_the_methods'_highest_and_lowest_ionisation_energies": [2.1e-14, 2.1e-14]}, "kT = 10 eV": {"value": 1.1e-13, "with_the_methods'_highest_and_lowest_ionisation_energies": [1.1e-13, 1.1e-13]}}, "on_G₀W₀'s_levels": {"G₀W₀_levels_[binding_eV,kinetic_eV,electrons,make-up]": [[7.8, 28.0, 1, "31% In 5p, 30% In 5s"], [9.6, 49.4, 1, "53% O 2p"], [9.6, 56.5, 2, "68% O 2p, 20% C 2p"], [10.3, 47.2, 1, "44% O 2p, 24% C 2p"], [11.5, 35.1, 1, "32% H 1s, 20% O 2p"], [12.1, 39.7, 1, "31% H 1s, 27% O 2p"], [12.3, 36.2, 4, "57% C 2p, 28% H 1s"], [13.1, 29.5, 3, "52% C 2p, 39% H 1s"], [13.5, 27.1, 1, "44% C 2p, 36% H 1s"], [14.0, 28.3, 4, "52% C 2p, 32% H 1s"], [15.3, 29.4, 4, "62% C 2p, 24% H 1s"], [15.6, 34.0, 2, "48% C 2p"], [18.0, 44.2, 2, "26% C 2p, 23% C 2s"], [22.3, 36.1, 4, "47% C 2s, 32% H 1s"], [23.9, 104.9, 2, "74% In 4d"], [24.5, 120.2, 8, "98% In 4d"], [24.9, 57.7, 2, "41% C 2s, 22% In 4d"], [29.5, 66.4, 2, "57% O 2s"], [85.1, 89.9, 6, "100% In 4p", "DFT's"], [128.2, 60.5, 2, "100% In 4s", "DFT's"], [279.5, 435.5, 8, "99% C 1s", "DFT's"], [521.9, 793.9, 2, "100% O 1s", "DFT's"]], "BEB_cross_section_Å²": {"8 eV": 0.0254, "10 eV": 0.354, "12 eV": 1.02, "15 eV": 2.93, "20 eV": 6.99, "30 eV": 12.7, "50 eV": 17.6, "70 eV": 18.6, "100 eV": 18.2, "200 eV": 14.7, "500 eV": 8.83, "1000 eV": 5.41}, "its_peak": {"eV": 76, "Å²": 18.7}, "BEB_rate_coefficient_for_Maxwellian_electrons_m³_per_s": {"kT = 2 eV": 6.2e-16, "kT = 3 eV": 4.3e-15, "kT = 5 eV": 2.6e-14, "kT = 10 eV": 1.3e-13}, "agreement": "Its first level, at 7.80 eV, is 2% above ωB97M-V's vertical ionisation energy. Its peak is 14% above that on Hartree–Fock's levels, and its rate at kT = 3 eV is 25% above theirs."}, "in_ωB97M-V": {"dipole_moment_D": 1.62, "mean_polarisability_Å³": 15.1}, "atoms_in_ωB97X-D3(BJ)_Å": "In 0.000 0.000 0.000; H -1.251 0.815 -0.938; C 2.650 2.324 2.511; C 2.160 0.993 1.929; C 1.687 0.068 3.056; C 3.284 0.322 1.129; O 1.074 1.303 1.069; H 1.835 2.816 3.063; H 3.500 2.173 3.196; H 2.967 2.996 1.698; H 0.850 0.534 3.600; H 2.495 -0.146 3.774; H 1.340 -0.895 2.642; H 4.167 0.121 1.758; H 2.938 -0.640 0.714; H 3.591 0.971 0.294", "run_times": ["ωB97X-D3(BJ) relaxations of a neutral species, with its vibrations, and its single points in four functionals and with spin–orbit coupling, and its ions at that structure, its Hartree–Fock orbitals and its dipole in small fields, in PySCF (16 atoms): 954 s on 8 vCPUs (AMD EPYC).", "ωB97X-D3(BJ) single points of a neutral and its cation, with the neutral's Hartree–Fock orbitals and G0W0 levels, in PySCF (16 atoms): 147 s on 8 vCPUs (AMD EPYC)."]}